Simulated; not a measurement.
{"formula": "La2ZnO4", "space_group": "Pnma", "property": "vacancy", "of": {"defect": "Zn vacancy", "charge": 0}, "method": {"name": "r²SCAN supercell, relaxed in a fixed cell", "program": "dft", "known_error": "In 25 pure metals the vacancy's energy was 0.3 eV from the measured one on average and up to 1.1 eV off, and five vacancies other than O's in compounds with a gap were 0.2 to 1.1 eV too low; no alloy or metallic compound was checked, and of magnetic compounds only two oxides, whose O vacancies were 0.3 and 0.9 eV too high."}, "notes": ["It is in a supercell of 84 atoms that repeats every 11.0 Å.", "In the compound the chemical potential of Zn is at most its element's, and wherever it is lower, the vacancy costs less by as much.", "Only the neutral defect was calculated, though in a crystal with a gap a charged one may cost less.", "The remaining notes are on the crystal's structure and ground state.", "The gap in r²SCAN is typically 20 to 30% too narrow, by our tests."], "caution": "Some of these results are doubtful; see the notes after them.", "structure": {"cell": {"a": 11.389, "b": 3.835, "c": 11.044}, "sites": [["La", "4c", 0.0972, 0.25, 0.1935], ["La", "4c", 0.113, 0.25, 0.5931], ["Zn", "4c", 0.1896, 0.25, 0.8838], ["O", "4c", 0.0177, 0.25, 0.3932], ["O", "4c", 0.0339, 0.25, 0.8268], ["O", "4c", 0.2535, 0.25, 0.0368], ["O", "4c", 0.2799, 0.25, 0.7403]], "relaxed_in": "r²SCAN", "starting_structure": "a calculated one from the Materials Project"}, "values": {"formation_energy_with_its_atom_put_in_its_element_eV": 4.67, "element_as": "hcp Zn (space group P6_3/mmc)", "change_of_net_moment_muB": 0.0}, "ground_state": {"method": "r²SCAN", "program": "dft", "energy_above_hull_meV_per_atom": 37, "magnetic_order": "none"}, "notes_on_the_results": {"notes": ["With no atom moved, it would take 6.84 eV in a run without spin, and perhaps far less with spin.", "Relaxing moves the nearest atoms: 3 O by between 0.09 Å inwards and 0.46 Å outwards. That counts only the distance from the site, and the whole move is up to 3.33 Å. The distances that shorten by 0.4 Å or more, to under 3.6 Å, are 2 La–O from 5.11 to 2.48 Å, 1 La–O from 5.15 to 2.62 Å, 1 La–O from 4.11 to 2.77 Å, 1 O–O from 3.41 to 1.48 Å, 2 O–Zn from 4.51 to 3.49 Å, 1 O–O from 6.20 to 3.08 Å and 6 more, which may include new bonds.", "The crystal's gap in r²SCAN is 3.29 eV, and the vacancy leaves 2.0 electrons in it, about 0.4 eV above the valence band. Further filled levels lie up to about 0.1 eV above the valence band.", "A learned potential (PET-OMat) gave DFT its first guess. It also pushed the atoms around this vacancy to look for other minima, and the lowest that it reached in that way led DFT to a higher form. Three further starting structures for DFT had a new bond between two of the vacancy's anions. One of those gave the lowest form. Also relaxed: the same site from a pushed guess, 0.58 eV higher (its largest move is O's 0.83 Å, its shortest new contact is O–O at 1.51 Å and its highest filled level lies about 0.6 eV above the valence band); the same site from a starting structure with bonded anions, 0.78 eV higher (its largest move is O's 1.02 Å, its shortest new contact is O–O at 1.49 Å and its highest filled level lies about 1.0 eV above the valence band); the same site from its first guess, 1.15 eV higher (its largest move is O's 0.19 Å)."]}, "run_times": {"this_property": ["The learned potential PET-OMat, relaxations of a supercell with a vacancy (83 atoms, 1 defect position): 60 s on 16 vCPUs (Intel Xeon).", "r²SCAN relaxation in a fixed cell, 7 runs (4 k-points): from 29 s (83 atoms, 5 steps) to 2.8 min (83 atoms, spin-polarised, 13 steps) on 16 vCPUs (Intel Xeon), summing to 7.8 min.", "r²SCAN single point, 13 runs (83 atoms): from 24 s (4 k-points) to 1.7 min (4 k-points, spin-polarised) on 16 vCPUs (Intel Xeon), summing to 10 min.", "r²SCAN single point, 2 runs (28 atoms): 17 s (12 k-points) and 36 s (81 k-points) on 4 vCPUs.", "Together these used 5.2 vCPU-hours.", "Its runs, timed or not, include those on the perfect crystal, but not any shared ones behind its element's energy."]}}